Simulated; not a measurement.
{"formula": "CsPuF4", "space_group": "Pnma", "property": "electric field gradients and quadrupole couplings", "method": {"name": "r²SCAN+U (U = 1 eV on Pu)", "program": "dft", "known_error": "In our tests on 74 crystals, none a known magnet or with a U, 83 quadrupole couplings lay typically 10% from the measured ones, but small ones can be far off, and in four salts with nearly degenerate d orbitals Fe's Mössbauer splittings were mostly 1.6 to 3 times too large."}, "notes": ["The gradients are for atoms at rest. Vzz is the tensor's principal value of largest size. A coupling is the size of eQVzz/h, for the isotope's tabulated quadrupole moment Q (Stone, IAEA, INDC(NDS)-0833, 2021). A site's number counts its element's sites in the structure's order.", "Spin–orbit coupling is left out, which can move the gradients at and beside Pu. In our tests it moved some heavy elements' by next to nothing, and Bi's in Bi₂Se₃ by over half.", "The gradients are those of the magnetic state, whose order, uneven filling of the orbitals or slight distortion can give a site a gradient or an asymmetry that the structure's symmetry forbids. Where it makes a site's atoms differ, the largest is given. An NQR line leaves out the hyperfine field of that order, which would split it.", "The remaining notes are on the crystal's structure and ground state.", "r²SCAN+U can choose the wrong magnetic order, or give one to a crystal that really has none."], "caution": "The crystal's structure or ground state is in some doubt; see the notes after the results.", "structure": {"cell": {"a": 6.605, "b": 3.831, "c": 16.712}, "sites": [["Cs", "4c", 0.2281, 0.25, 0.1954], ["Pu", "4c", 0.2524, 0.25, 0.945], ["F", "4c", 0.1096, 0.25, 0.8206], ["F", "4c", 0.1145, 0.25, 0.3793], ["F", "4c", 0.1299, 0.25, 0.5388], ["F", "4c", 0.482, 0.25, 0.4491]], "relaxed_in": "r²SCAN+U (U = 1 eV on Pu)", "starting_structure": "a calculated one from the Alexandria database"}, "values": {"sites": {"Cs": {"Vzz_1e21_V_per_m2": 8.21, "asymmetry": 0.75, "Vzz_axis": "along b", "isotope": "133Cs", "quadrupole_coupling_size_MHz": 0.681, "highest_NQR_line_MHz": 0.137}, "Pu": {"Vzz_1e21_V_per_m2": null}, "F1": {"Vzz_1e21_V_per_m2": 2.54, "asymmetry": 0.52}, "F2": {"Vzz_1e21_V_per_m2": -3.96, "asymmetry": 0.62}, "F3": {"Vzz_1e21_V_per_m2": -2.13, "asymmetry": 0.23}, "F4": {"Vzz_1e21_V_per_m2": -2.97, "asymmetry": 0.75}}}, "ground_state": {"method": "r²SCAN+U", "program": "dft", "energy_above_hull_meV_per_atom": 13, "magnetic_order": "ferromagnetic", "kind_of_order_is_decided_in_this_method": false}, "notes_on_the_results": {"notes": ["In 10²¹ V/m², Vzz comes out as −9.55 (asymmetry 0.12) at Pu. That isn't given as a value, since the f shell may be partly filled, and this calculation can't be relied on for which of its orbitals are filled.", "The remaining notes are on the crystal's structure and ground state.", "The ground state's moments on plutonium are the spins alone, without the orbital moments that spin–orbit coupling brings. The real moments on plutonium, and their order, may be quite different, or they may vanish.", "The magnetic order is undecided, since the lowest states are too close to rank with confidence.", "The electrons with a U may settle in several states, and this is the lowest that a search found in this cell."]}, "run_times": {"this_property": ["r²SCAN+U single point with electric field gradients (24 atoms, 150 k-points, spin-polarised): 2.3 min on 16 vCPUs (Intel Xeon)."]}}